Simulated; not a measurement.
{"step": "NH3* + F* → NH2* + HF*", "face": "Mo(111)", "about": "Part of a network of reactions for the thermal atomic layer deposition of Mo on itself. The slab was cut from the crystal at rev-vdW-DF2's lattice (a = 3.149 Å), and is 9.7 Å thick, with its lowest 50% of atoms held. In rev-vdW-DF2 its surface energy is 8% above that of the lowest face that was tried, (110). In rev-vdW-DF2's tests of this slab with Cl, CO and an adatom, a finer k-mesh than the energies' moved an energy of adsorption by up to 0.03 eV (1.5%), a wider cell (where the site was the same) by 0.010 eV (0.6%), and more held layers by 0.06 eV (3.7%), where the percentages are of those energies' mean size.", "method": "Plane-wave PAW DFT in our DFT code. rev-vdW-DF2 made the structures and vibrations, from starts that learned potentials proposed, and r²SCAN+rVV10, optB88-vdW and RPBE are single points on those structures. optB88-vdW is close kin to rev-vdW-DF2, so their agreement shows little, and RPBE has no dispersion, so it binds large fragments too weakly. A star marks what is adsorbed. Each fragment is alone in its cell on a clean face, where a film that grows is crowded and rough. Energies are electronic, with no zero-point energy unless they say so. The slab is Mo84, with its lowest 42 atoms held, in a cell of 1.20 nm² by 25 Å, with a dipole correction. Its k-mesh is 2×2 shifted for structures and 3×3 shifted for energies, which are extrapolated from a Gaussian smearing of 0.2 eV. Each energy had a search for lower electronic states. rev-vdW-DF2's also tested for a magnet, and the other methods have spin only where it found one. Wavenumbers are with the slab held still, so by the reduced mass the stretch of a bond to one of its atoms is too low, by up to about half where that atom is much the lighter. Reactants and products are each at their lowest found, and apart, from runs that aren't among those timed here. Atoms count as bonded within 1.22 times the sum of their covalent radii plus 0.1 Å, and hollows of different stacking aren't told apart.", "search": "The learned potential PET-MAD began 18 scans and 40 guesses with the bonds half made, and refined the lowest, which it also tried at 24 other places. Another learned potential climbed from 32 copies of the lowest tops. DFT tried 2 of the lowest paths, and a lower one may exist. Moves between sites and conformers are taken to be faster than the step. One calculator jumped between all these structures, which is the likely cause of any warning on its trajectory's energy.", "known_errors": ["Against 15 barriers of small molecules on Ru, Rh, Ir and NiAl, derived from measurements (three are those of functionals that match molecular beams, one of them RPBE), the mean absolute error was 0.41 eV (46% of the mean size) in rev-vdW-DF2, 0.50 (55%) in r²SCAN+rVV10, 0.35 (39%) in optB88-vdW and 0.16 (18%) in RPBE. On average rev-vdW-DF2 put the 7 from the gas 0.56 eV (77%) too low, the 5 splittings on the surface 0.29 eV (31%) too low and the 3 recombinations 0.28 eV (22%) too high. In rev-vdW-DF2, 29 differences between them of over 0.2 eV (0.87 on average) were 58% off, and 86% had the right sign. So rev-vdW-DF2 missed our pass mark (0.2 eV and 25%, with differences under 50% off and 85% right in sign). RPBE met it. Trends between faces are barely tested. No measured case had a halogen, a precursor or a large ligand, or was on Mo or a silicide.", "A random 162 steps were searched again on PET-MAD alone, about three times as hard and from another seed. In rev-vdW-DF2 its top was over 0.1 eV lower (about 14% of a typical barrier) in 24, and that much higher in 11. Only 10 of the lower ones were converged saddles that lead to the products, and those were at most 0.5 eV lower.", "As a test of the program alone, VASP made r²SCAN+rVV10 single points on the same structures for 1099 steps of smaller fragments without spin. Its barriers differed from our DFT code's by a mean 0.004 eV (0.6% of their mean size), and by at most 0.03."], "outcome": "The top is a saddle that was converged on DFT's forces, with a negative curvature along its mode. DFT relaxations from its two sides gave the structures before and after it. Those could stop at 0.05 eV/Å, so either may be a shelf and no true minimum.", "top_above_the_reactants_eV": {"rev-vdW-DF2": 0.93, "r²SCAN+rVV10": 0.87, "optB88-vdW": 0.98, "RPBE": 1.13, "range": "0.26 eV, 27% of their mean size (0.11 eV without RPBE)"}, "reaction_energy_eV": {"rev-vdW-DF2": 0.83, "r²SCAN+rVV10": 0.79, "optB88-vdW": 0.9, "RPBE": 1.0, "range": "0.21 eV, 24% of their mean size (0.11 eV without RPBE)", "signs": "agree"}, "rates": {"about": "By transition-state theory, at kT/h over the highest in free energy of the top and the two sides, with no tunnelling, diffusion or count of equivalent paths. Where two fragments meet, a constant is per site, and is to be multiplied by both coverages. The adsorbate's atoms vibrate harmonically on a rigid slab, with imaginary modes and those under 50 cm⁻¹ raised to that, which understates the entropy of what is loosely bound.", "°C": [200, 300, 400], "forward": {"rev-vdW-DF2_zero_point_change_to_the_top_eV": -0.09, "rev-vdW-DF2_prefactor_over_the_top_at_300_°C_per_s": "4.8e+11", "log10_rate_constant_per_s": {"rev-vdW-DF2": [2.7, 4.3, 5.4], "r²SCAN+rVV10": [3.3, 4.8, 5.8], "optB88-vdW": [2.1, 3.8, 5.0], "RPBE": [0.6, 2.6, 3.9], "range": [2.7, 2.2, 1.9], "range_without_RPBE": [1.2, 1.0, 0.8]}}, "backward": {"rev-vdW-DF2_zero_point_change_to_the_top_eV": 0.02, "rev-vdW-DF2_prefactor_over_the_top_at_300_°C_per_s": "1.8e+12", "log10_rate_constant_per_s": {"rev-vdW-DF2": [11.0, 11.2, 11.3], "r²SCAN+rVV10": [11.1, 11.3, 11.5], "optB88-vdW": [11.1, 11.3, 11.5], "RPBE": [10.7, 11.0, 11.2], "range": [0.4, 0.3, 0.3], "range_without_RPBE": [0.1, 0.1, 0.2]}}}, "in_rev-vdW-DF2": {"apart": {"NH3*": "N to 1 Mo", "F*": "F to 1 Mo", "HF*": "F to 1 Mo", "NH2*": "N to 2 Mo"}, "along_the_path": {"before": {"eV_against_the_top_on_the_structures_mesh": -1.14, "parting_N1–H4_Å": 1.04, "forming_H4–F5_Å": 1.94, "bonded": "N to 1 Mo; F to 1 Mo"}, "top": {"eV_against_the_top_on_the_structures_mesh": 0.0, "parting_N1–H4_Å": 2.14, "forming_H4–F5_Å": 0.98, "bonded": "N to 2 Mo; F to 1 Mo"}, "after": {"eV_against_the_top_on_the_structures_mesh": -0.15, "parting_N1–H4_Å": 3.47, "forming_H4–F5_Å": 1.0, "bonded": "N to 2 Mo; F to 1 Mo"}}, "at_the_top": {"bonds_to_the_slab_Å": {"N1–Mo(s)": [2.16, 2.24], "F5–Mo(s)": [2.38]}, "own_bonds_Å": {"N1–H2": 1.03, "N1–H3": 1.03, "H4–F5": 0.98}, "bader_charge_e": -0.62, "bader_charges_e": {"N1": -1.23, "H2": 0.36, "H3": 0.35, "H4": 0.65, "F5": -0.75}, "work_function_eV": {"clean": 4.27, "with_it": 4.05}, "d_band_centre_of_the_bonded_atoms_when_clean_eV": -0.13, "largest_move_of_a_slab_atom_Å": 0.15, "wavenumbers_cm-1": "329i 93 113 175 179 299 464 544 610 729 819 1471 3087 3327 3413", "structure_Å": "N1 0.00 0.00 1.42; H2 0.17 0.76 2.09; H3 -0.15 -0.87 1.95; H4 2.11 0.18 1.75; F5 2.59 0.91 2.19; Mo(s) 0.91 -0.05 -0.62; Mo(s) -1.63 0.43 0.06; Mo(s) 2.70 1.99 0.07"}}, "notes_on_the_results": {"doubts": ["The minimum just before the top, with the reactants side by side, lies 0.20 eV below them apart, so the barrier from there is that much higher."]}, "run_times": ["a search for a fragment's poses with the learned potential PET-MAD (88 atoms): 239 s on 16 vCPUs (Intel Xeon).", "a search for a step's saddles with the learned potential PET-MAD (89 atoms): 997 s on 16 vCPUs (Intel Xeon).", "rev-vdW-DF2 search for a saddle and its ends in our DFT code, with the learned potential PET-MAD choosing the steps (89 atoms): 1,604 s on 16 vCPUs (Intel Xeon).", "rev-vdW-DF2 relaxation of a slab in our DFT code (84 atoms): 71 s on 16 vCPUs (Intel Xeon).", "rev-vdW-DF2 single point on a slab in our DFT code, with a search for lower electronic states, 3 runs (84 to 89 atoms): 55 to 929 s each on 16 vCPUs (AMD EPYC, Intel Xeon).", "r²SCAN+rVV10 single point on a slab in our DFT code, with a search for lower electronic states, 2 runs (84 to 89 atoms): 183 to 545 s each on 16 vCPUs (AMD EPYC, Intel Xeon).", "optB88-vdW single point on a slab in our DFT code, with a search for lower electronic states, 2 runs (84 to 89 atoms): 81 to 105 s each on 16 vCPUs (AMD EPYC, Intel Xeon).", "RPBE single point on a slab in our DFT code, with a search for lower electronic states, 2 runs (84 to 89 atoms): 111 to 168 s each on 16 vCPUs (Intel Xeon).", "searches for saddles and their ends with a learned potential, and not DFT (89 atoms): 25 s on one shared H100.", "rev-vdW-DF2 force constants of an adsorbate by finite differences in our DFT code (89 atoms): 1,907 s on 16 vCPUs (Intel Xeon)."]}